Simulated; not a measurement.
{"step": "Mo(CH3NCH2)* → Mo* + CH3NCH2*", "face": "Mo(110)", "about": "Part of a network of reactions for the thermal atomic layer deposition of Mo on itself. The slab was cut from the crystal at rev-vdW-DF2's lattice (a = 3.149 Å), and is 6.7 Å thick, with its lowest 50% of atoms held. In rev-vdW-DF2's tests of this slab with Cl, CO and an adatom, a finer k-mesh than the energies' moved an energy of adsorption by up to 0.03 eV (1.5%), a wider cell (where the site was the same) by 0.02 eV (0.8%), and more held layers by 0.02 eV (0.9%), where the percentages are of those energies' mean size. ", "method": "Plane-wave PAW DFT in our DFT code. rev-vdW-DF2 made the structures and vibrations, from starts that learned potentials proposed, and r²SCAN+rVV10, optB88-vdW and RPBE are single points on those structures. optB88-vdW is close kin to rev-vdW-DF2, so their agreement shows little, and RPBE has no dispersion, so it binds large fragments too weakly. A star marks what is adsorbed. Each fragment is alone in its cell on a clean face, where a film that grows is crowded and rough. Energies are electronic, with no zero-point energy unless they say so. The slab is Mo64, with its lowest 32 atoms held, in a cell of 1.12 nm² by 25 Å, with a dipole correction. Its k-mesh is 2×2 shifted for structures and 3×3 for energies, which are extrapolated from a Gaussian smearing of 0.2 eV. Each energy had a search for lower electronic states. rev-vdW-DF2's also tested for a magnet, and the other methods have spin only where it found one. Wavenumbers are with the slab held still, so by the reduced mass the stretch of a bond to one of its atoms is too low, by up to about half where that atom is much the lighter. Reactants and products are each at their lowest found, and apart, from runs that aren't among those timed here. Atoms count as bonded within 1.22 times the sum of their covalent radii plus 0.1 Å, and hollows of different stacking aren't told apart.", "search": "The learned potential PET-MAD began 18 scans and 40 guesses with the bonds half made, and refined the lowest, which it also tried at 24 other places. DFT tried 2 of the lowest paths, and a lower one may exist. Moves between sites and conformers are taken to be faster than the step. One calculator jumped between all these structures, which is the likely cause of any warning on its trajectory's energy.", "known_errors": ["Against 15 barriers of small molecules on Ru, Rh, Ir and NiAl, derived from measurements (three are those of functionals that match molecular beams, one of them RPBE), the mean absolute error was 0.41 eV (46% of the mean size) in rev-vdW-DF2, 0.50 (55%) in r²SCAN+rVV10, 0.35 (39%) in optB88-vdW and 0.16 (18%) in RPBE. On average rev-vdW-DF2 put the 7 from the gas 0.56 eV (77%) too low, the 5 splittings on the surface 0.29 eV (31%) too low and the 3 recombinations 0.28 eV (22%) too high. In rev-vdW-DF2, 29 differences between them of over 0.2 eV (0.87 on average) were 58% off, and 86% had the right sign. So rev-vdW-DF2 missed our pass mark (0.2 eV and 25%, with differences under 50% off and 85% right in sign). RPBE met it. Trends between faces are barely tested. No measured case had a halogen, a precursor or a large ligand, or was on Mo or a silicide.", "In all 26 whole reactions that were checked against tabulated enthalpies (of metal halides, carbonyls and RuO₄), all four methods put the way from the gaseous precursor to the film too far uphill, by a mean 1.6 to 1.9 eV a molecule (47% to 57% of the mean size). Their spread doesn't show this error, and how it's shared among the steps is unknown.", "A random 162 steps were searched again on PET-MAD alone, about three times as hard and from another seed. In rev-vdW-DF2 its top was over 0.1 eV lower (about 14% of a typical barrier) in 24, and that much higher in 11. Only 10 of the lower ones were converged saddles that lead to the products, and those were at most 0.5 eV lower.", "As a test of the program alone, VASP made r²SCAN+rVV10 single points on the same structures for 1099 steps of smaller fragments without spin. Its barriers differed from our DFT code's by a mean 0.004 eV (0.6% of their mean size), and by at most 0.03."], "outcome": "The top is a saddle that was converged on DFT's forces, with a negative curvature along its mode. DFT relaxations from its two sides gave the structures before and after it. Those could stop at 0.05 eV/Å, so either may be a shelf and no true minimum.", "top_above_the_reactants_eV": {"rev-vdW-DF2": 0.49, "r²SCAN+rVV10": 0.5, "optB88-vdW": 0.45, "RPBE": 0.47, "range": "0.05 eV, 10% of their mean size (0.05 eV without RPBE)"}, "reaction_energy_eV": {"rev-vdW-DF2": -0.16, "r²SCAN+rVV10": -0.2, "optB88-vdW": -0.18, "RPBE": -0.21, "range": "0.05 eV, 27% of their mean size (0.04 eV without RPBE)", "signs": "agree"}, "rates": {"about": "By transition-state theory, at kT/h over the highest in free energy of the top and the two sides, with no tunnelling, diffusion or count of equivalent paths. Where two fragments meet, a constant is per site, and is to be multiplied by both coverages. The adsorbate's atoms vibrate harmonically on a rigid slab, with imaginary modes and those under 50 cm⁻¹ raised to that, which understates the entropy of what is loosely bound.", "°C": [200, 300, 400], "forward": {"rev-vdW-DF2_zero_point_change_to_the_top_eV": -0.01, "rev-vdW-DF2_prefactor_over_the_top_at_300_°C_per_s": "9.2e+12", "log10_rate_constant_per_s": {"rev-vdW-DF2": [7.8, 8.7, 9.4], "r²SCAN+rVV10": [7.8, 8.7, 9.4], "optB88-vdW": [8.2, 9.1, 9.7], "RPBE": [8.0, 8.9, 9.6], "range": [0.4, 0.4, 0.3], "range_without_RPBE": [0.4, 0.4, 0.3]}}, "backward": {"rev-vdW-DF2_zero_point_change_to_the_top_eV": -0.01, "rev-vdW-DF2_prefactor_over_the_top_at_300_°C_per_s": "4.4e+12", "log10_rate_constant_per_s": {"rev-vdW-DF2": [5.7, 7.0, 7.8], "r²SCAN+rVV10": [5.3, 6.6, 7.5], "optB88-vdW": [5.9, 7.1, 7.9], "RPBE": [5.4, 6.7, 7.6], "range": [0.6, 0.5, 0.4], "range_without_RPBE": [0.6, 0.5, 0.4]}}}, "in_rev-vdW-DF2": {"apart": {"Mo(CH3NCH2)*": "Mo to 4 Mo; C to 3 Mo; H to 1 Mo; N to 1 Mo", "Mo*": "Mo to 4 Mo", "CH3NCH2*": "C to 3 Mo; H to 1 Mo; N to 2 Mo"}, "along_the_path": {"before": {"eV_against_the_top_on_the_structures_mesh": -0.5, "parting_Mo1–N5_Å": 2.13, "bonded": "Mo to 4 Mo; C to 3 Mo; H to 1 Mo; N to 1 Mo"}, "top": {"eV_against_the_top_on_the_structures_mesh": 0.0, "parting_Mo1–N5_Å": 2.54, "bonded": "Mo to 4 Mo; C to 2 Mo; H to 1 Mo; N to 2 Mo"}, "after": {"eV_against_the_top_on_the_structures_mesh": -0.42, "parting_Mo1–N5_Å": 3.63, "bonded": "Mo to 4 Mo; C to 2 Mo; H to 1 Mo; N to 2 Mo"}}, "at_the_top": {"bonds_to_the_slab_Å": {"Mo1–Mo(s)": [2.39, 2.44, 2.51, 3.21], "C2–Mo(s)": [2.28, 2.38], "H4–Mo(s)": [2.1], "N5–Mo(s)": [2.17, 2.55]}, "own_bonds_Å": {"C2–H3": 1.1, "C2–H4": 1.14, "Mo1–N5": 2.54, "C2–N5": 1.44, "N5–C6": 1.47, "C6–H7": 1.1, "C6–H8": 1.1, "C6–H9": 1.1}, "bader_charge_e": -0.73, "bader_charges_e": {"Mo1": 0.07, "C2": -0.04, "H3": 0.03, "H4": -0.02, "N5": -1.09, "C6": 0.3, "H7": 0.01, "H8": 0.0, "H9": 0.01}, "work_function_eV": {"clean": 4.84, "with_it": 4.07}, "d_band_centre_of_the_bonded_atoms_when_clean_eV": -0.21, "largest_move_of_a_slab_atom_Å": 0.17, "wavenumbers_cm-1": "189i 80 121 131 164 188 235 247 286 381 521 574 880 991 1072 1088 1117 1178 1368 1388 1425 1426 2472 2891 2942 2948 3002", "structure_Å": "Mo1 0.00 0.00 1.81; C2 -3.41 -0.16 1.98; H3 -4.19 -0.05 2.75; H4 -3.00 -1.22 2.10; N5 -2.39 0.85 2.02; C6 -2.53 1.83 3.11; H7 -1.82 2.65 2.97; H8 -2.34 1.35 4.09; H9 -3.55 2.26 3.13; Mo(s) -0.49 -1.52 0.02; Mo(s) -1.45 1.11 0.08; Mo(s) 2.23 -1.51 0.08; Mo(s) 1.32 1.05 0.05; Mo(s) -3.23 -1.51 0.03; Mo(s) -4.13 1.03 0.17"}}, "run_times": ["a search for a fragment's poses with the learned potential PET-MAD (73 atoms): 137 s on 16 vCPUs (AMD EPYC).", "a search for a step's saddles with the learned potential PET-MAD (73 atoms): 267 s on 16 vCPUs (AMD EPYC).", "rev-vdW-DF2 search for a saddle and its ends in our DFT code, with the learned potential PET-MAD choosing the steps (73 atoms): 562 s on 16 vCPUs (AMD EPYC).", "rev-vdW-DF2 relaxation of a slab in our DFT code (64 atoms): 29 s on 16 vCPUs (AMD EPYC).", "rev-vdW-DF2 single point on a slab in our DFT code, with a search for lower electronic states, 3 runs (64 to 73 atoms): 20 to 305 s each on 16 vCPUs (AMD EPYC).", "r²SCAN+rVV10 single point on a slab in our DFT code, with a search for lower electronic states, 2 runs (64 to 73 atoms): 165 to 166 s each on 16 vCPUs (AMD EPYC).", "optB88-vdW single point on a slab in our DFT code, with a search for lower electronic states, 2 runs (64 to 73 atoms): 41 to 48 s each on 16 vCPUs (AMD EPYC).", "RPBE single point on a slab in our DFT code, with a search for lower electronic states, 2 runs (64 to 73 atoms): 45 to 47 s each on 16 vCPUs (AMD EPYC).", "rev-vdW-DF2 force constants of an adsorbate by finite differences in our DFT code, 2 runs (73 atoms): 319 to 381 s each on 16 vCPUs (AMD EPYC)."]}